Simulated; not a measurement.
{"material": "amorphous Co₇₅B₂₅", "nominal_atomic_percent": {"B": 25.0, "Co": 75.0}, "how_its_cells_were_made": "The learned potential PET-OMat-S 1.0 cooled 4 melts of about 100 atoms (starting temperature 2400 to 2700 K) at 67 to 73 K/ps, with its pressure corrected to DFT's, to 45% of their starting temperature, and then to 300 K in a few ps. VASP, in r²SCAN at one k-point, with collinear spin from a ferromagnetic start, then relaxed each glass's atoms and volume at 0 K. So fast a quench leaves more disorder than a real glass has, and the composition may really crystallise or unmix.", "cell": "Number 4 of 4. One cell's values scatter about the glass's.", "atoms_in_the_cell": {"B": 25, "Co": 75}, "structure": {"method": "A learned potential's quench, relaxed in r²SCAN by VASP.", "cubic_cell_side_angstrom": 9.822, "positions_angstrom": {"B": [[5.38, 1.24, 7.72], [7.23, 5.12, 0.4], [0.65, 7.28, 0.62], [7.22, 3.12, 2.79], [5.47, 4.58, 7.38], [3.99, 3.39, 2.25], [4.04, 6.7, 8.69], [6.19, 8.5, 6.13], [7.54, 9.67, 9.64], [2.65, 0.31, 9.62], [4.36, 0.68, 9.15], [8.73, 5.05, 9.45], [5.55, 5.94, 4.07], [7.18, 2.35, 1.26], [8.81, 3.33, 3.65], [8.11, 5.87, 5.73], [5.44, 7.51, 9.17], [7.22, 1.21, 8.29], [0.1, 8.09, 6.99], [8.98, 9.78, 3.21], [1.45, 5.35, 8.08], [2.66, 9.06, 6.85], [5.83, 9.66, 2.42], [0.43, 2.82, 0.57], [2.89, 9.11, 5.09]], "Co": [[6.29, 8.5, 0.87], [6.17, 9.11, 8.24], [9.28, 6.56, 4.18], [8.76, 9.5, 8.02], [4.56, 9.65, 6.39], [2.99, 1.14, 7.78], [1.01, 2.79, 4.23], [3.71, 8.64, 8.62], [7.63, 5.05, 3.52], [6.86, 7.19, 4.82], [0.79, 4.83, 0.33], [7.89, 7.56, 7.0], [5.42, 3.91, 3.73], [7.45, 7.02, 9.36], [7.21, 2.56, 4.7], [0.44, 8.05, 2.73], [2.24, 6.63, 9.4], [5.77, 3.86, 1.3], [9.69, 6.73, 8.66], [8.88, 6.31, 1.41], [4.31, 7.52, 5.15], [3.2, 3.49, 4.24], [6.8, 9.7, 4.17], [9.11, 1.32, 4.93], [7.6, 0.45, 1.88], [7.64, 5.2, 7.65], [2.15, 3.34, 8.86], [3.51, 2.09, 0.65], [1.16, 2.45, 6.58], [3.49, 4.7, 0.58], [6.33, 6.16, 1.84], [8.88, 8.77, 5.11], [8.52, 3.84, 1.35], [1.88, 6.19, 1.93], [0.82, 0.14, 6.44], [2.11, 8.56, 1.08], [3.94, 5.6, 2.88], [3.86, 3.06, 6.59], [1.86, 4.5, 6.22], [0.3, 4.75, 2.96], [9.73, 3.98, 8.03], [8.75, 2.03, 7.2], [7.8, 8.01, 2.76], [0.79, 1.36, 8.68], [1.99, 5.89, 4.33], [6.04, 1.17, 0.13], [0.18, 6.14, 6.4], [2.77, 1.31, 5.32], [5.29, 7.8, 3.03], [5.54, 5.44, 9.27], [2.93, 1.51, 2.92], [3.53, 5.02, 7.91], [7.01, 0.56, 6.34], [8.65, 1.61, 0.02], [4.35, 9.78, 3.89], [9.22, 8.85, 0.63], [1.28, 0.95, 1.17], [6.43, 4.84, 5.63], [9.42, 1.87, 2.48], [7.18, 3.33, 9.14], [2.48, 7.0, 7.04], [2.89, 7.98, 3.23], [1.16, 0.21, 3.82], [5.52, 6.76, 7.14], [4.16, 9.7, 1.32], [4.08, 5.27, 5.54], [4.77, 3.05, 8.78], [6.44, 2.86, 6.95], [4.18, 7.13, 0.99], [1.3, 7.93, 5.17], [1.92, 3.41, 1.95], [5.11, 1.8, 5.11], [1.27, 8.81, 8.6], [9.07, 4.01, 5.59], [5.54, 1.8, 2.61]]}}, "density": {"method": "The volume that VASP's r²SCAN gave after the learned potential's quench.", "known_error": "Against 31 measured amorphous metals it was 3% high on average, and its root-mean-square error in a change was 9%.", "g_per_cm3": 8.22}}